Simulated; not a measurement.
{"formula": "LaAgGeTe3", "space_group": "P2_1/m", "property": "electric field gradients and quadrupole couplings", "method": {"name": "r²SCAN+rVV10", "program": "dft", "known_error": "In our tests on 74 crystals, 83 quadrupole couplings of various elements lay typically 10% from the measured ones, and within 25% four times in five, though small ones can be far off."}, "notes": ["The gradients are for atoms at rest. Vzz is the tensor's principal value of largest size. A coupling is the size of eQVzz/h, for the isotope's tabulated quadrupole moment Q (Stone, IAEA, INDC(NDS)-0833, 2021). A site's number counts its element's sites in the structure's order.", "Spin–orbit coupling is left out, which can move the gradients at and beside Te. In our tests it moved some heavy elements' by next to nothing, and Bi's in Bi₂Se₃ by over half.", "The remaining notes are on the crystal's structure and ground state.", "r²SCAN+rVV10 puts Cu's and Ag's filled d levels too high, so such a compound's gap is typically 0.6 to 1.1 eV too narrow, and can close."], "caution": "Some of these results are doubtful; see the notes after them.", "structure": {"cell": {"a": 8.71, "b": 4.312, "c": 9.617, "beta": 103.24}, "sites": [["Ag", "2e", 0.0816, 0.25, 0.079], ["La", "2e", 0.1848, 0.25, 0.7436], ["Ge", "2e", 0.6651, 0.25, 0.6423], ["Te", "2e", 0.1004, 0.25, 0.3771], ["Te", "2e", 0.5694, 0.25, 0.344], ["Te", "2e", 0.7354, 0.25, 0.9932]], "relaxed_in": "r²SCAN+rVV10", "starting_structure": "a calculated one from the Alexandria database"}, "values": {"sites": {"Ag": {"Vzz_1e21_V_per_m2": 1.81, "asymmetry": 0.13}, "La": {"Vzz_1e21_V_per_m2": 5.47, "asymmetry": 0.82, "Vzz_axis": "at 47° to its shortest bond (to Te)", "isotope": "139La", "quadrupole_coupling_size_MHz": 27.3, "highest_NQR_line_MHz": 5.42}, "Ge": {"Vzz_1e21_V_per_m2": -5.59, "asymmetry": 0.27, "isotope": "73Ge", "quadrupole_coupling_size_MHz": 26.5, "highest_NQR_line_MHz": 4.39}, "Te1": {"Vzz_1e21_V_per_m2": -6.43, "asymmetry": 0.44}, "Te2": {"Vzz_1e21_V_per_m2": 3.99, "asymmetry": 0.13}, "Te3": {"Vzz_1e21_V_per_m2": 17.9, "asymmetry": 0.31}}}, "ground_state": {"method": "r²SCAN+rVV10", "program": "dft", "energy_above_hull_meV_per_atom": 63, "magnetic_order": "none"}, "notes_on_the_results": {"notes": ["Where the asymmetry is near 1, Vzz's sign and axis say little."]}, "run_times": {"this_property": ["r²SCAN+rVV10 single point with electric field gradients (12 atoms, 120 k-points): 17 s on 16 vCPUs (AMD EPYC)."]}}